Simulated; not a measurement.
{"formula": "MoSeS", "space_group": "R3m", "property": "point defect", "of": {"defect": "F on S's site"}, "method": {"name": "HSE06 supercell at one k-point, with the atoms held where r²SCAN+rVV10 left them after a search in PBEsol, and corrected for its size", "program": "VASP 6.6.1, with our DFT code for the band gap and the permittivities, our DFT code for the step to the valence-band top, and pydefect 0.10.1 for the correction", "known_error": "Twenty donors' levels were 0.13 eV from measured ones on average, but the eight deeper than 0.1 eV were 0.3 off and the worst 1.2. Any check of this hybrid's levels against measurement, here or in the notes, used r²SCAN's step from the supercell's highest filled level to the valence-band top. None was repeated with the hybrid's own step, which is used here. That step is calculated in our DFT code, and is taken to be the same in VASP."}, "notes": ["Charges from +1 to −1 were calculated, in a supercell of 48 atoms whose images lie 9.8 Å apart. There, at one mean-value k-point, away from Γ, VASP relaxed nine defect structures with PBEsol, and then, with r²SCAN+rVV10, the best at each charge that the defect held. A relaxation stops, often at its first step in the second functional, once it is predicted to gain under 4 meV more in the first or 8 meV in the second, and that gain is counted. One that runs out of steps may have up to 50 meV left. The size correction (after Kumagai and Oba) uses a static permittivity of 6.6 to 16.0 by axis.", "Only the nearest neighbours are listed, so longer bonds may be left out."], "caution": "Some of these results are doubtful; see the notes after them.", "structure": {"cell": {"a": 3.24, "c": 19.014}, "sites": [["Mo", "3a", 0, 0, 0], ["Se", "3a", 0, 0, 0.4223], ["S", "3a", 0, 0, 0.2534]], "relaxed_in": "r²SCAN+rVV10", "starting_structure": "a calculated one from the Open Quantum Materials Database"}, "values": {"host_band_gap_eV": 1.37, "stable_charges": [1, 0, -1], "transition_levels": [{"charges": "+1/0", "above_valence_band_eV": 0.66, "below_conduction_band_eV": 0.7}, {"charges": "0/-1", "above_valence_band_eV": 1.35, "below_conduction_band_eV": 0.02}]}, "ground_state": {"method": "r²SCAN+rVV10", "program": "our DFT code", "energy_above_hull_meV_per_atom": 7, "magnetic_order": "none"}, "notes_on_the_results": {"notes": ["VASP then ran HSE06 on four of the defect's structures and on the perfect cell, with the atoms held. Those are the states that were stable in r²SCAN or might become so, and the hybrid hasn't tested any other charge. The valence-band top is the perfect cell's highest level, moved by HSE06's own step from its k-point to the true top, and the gap of 1.4 eV is HSE06's by our DFT code. The step from the perfect cell's highest filled level to the valence-band top is 0.53 eV, by two HSE06 runs in our DFT code on r²SCAN+rVV10's structures: the perfect supercell at its one k-point, and the crystal's own cell on a k-mesh. Having only one k-point shifts that level, usually downwards through the exact exchange, and counting the step from it cancels that error.", "As the Fermi level rises through the gap, the defect's charge goes from +1 to 0, then −1. (+1/0) lies 0.66 eV above the valence-band top and 0.70 eV below the conduction-band bottom. (0/−1) lies 1.35 eV above the valence-band top and 0.02 eV below the conduction-band bottom.", "Counting from the valence-band top, the study from r²SCAN+rVV10's energies, in the same gap, has (+1/0) at 0.76 eV; (0/−1) at 1.26 eV.", "At a charge of +1, it has 3 Mo at 2.23 Å, where S had 3 Mo at 2.41 Å, and lies 0.3 Å off the site. At a charge of 0, with one unpaired electron and 68% of the atoms' spin on one Mo, it has 2 Mo at 2.17 Å, where S had 3 Mo at 2.41 Å (of which 1 Mo is now 2.70 Å away), and lies 0.4 Å off the site. At a charge of −1, it has 2 Mo at 2.18 Å, where S had 3 Mo at 2.41 Å (of which 1 Mo is now 2.97 Å away), and lies 0.5 Å off the site.", "The level (0/−1) lies so near the conduction-band bottom that the charge −1 may not be stable.", "The remaining notes are on the crystal's structure and ground state.", "At its size, the gap in r²SCAN+rVV10 is typically 20 to 40% too narrow, by our tests, and can be under half the real one."]}, "run_times": {"this_property": ["Our DFT code, r²SCAN single point, 2 runs (3 atoms): 4 s (196 k-points) and 4 s (722 k-points) on 4 vCPUs (AMD EPYC).", "Our DFT code, r²SCAN single point with band energies, 3 runs (3 atoms): from 3 s (196 k-points, bands at 37 k-points) to 7 s (432 k-points, bands at 4 k-points) on 4 vCPUs (AMD EPYC), summing to 15 s.", "Our DFT code, HSE06 single point with band energies (3 atoms, 432 k-points, bands at 3 k-points): 31 s on 16 vCPUs (AMD EPYC).", "Our DFT code, r²SCAN DFPT Γ-point phonons, permittivity and Born charges with their ground state (3 atoms, 338 k-points, further k-points of its own for the field's response): 37 s on 4 vCPUs (AMD EPYC).", "pydefect, finite-size charge corrections, 13 runs: 2 to 4 s each on 4 vCPUs, summing to 31 s.", "Our DFT code, HSE06 single point of the perfect supercell for the step to the valence-band top (48 atoms, 1 k-point): 23 s on 16 vCPUs (Intel Xeon).", "Our DFT code, HSE06 single point with band edges for the step to the valence-band top (3 atoms, 324 k-points): 22 s on 16 vCPUs (Intel Xeon).", "Its runs, timed or not, include those on the perfect crystal, and the semilocal search for the defect's structures."]}}